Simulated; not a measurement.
{"formula": "C28H26N4O8", "space_group": "P-1", "property": "spin–orbit splittings at the band edges", "method": {"name": "r²SCAN with spin–orbit coupling", "program": "dft", "known_error": "In our tests on 11 semiconductors with no atom heavier than tellurium, r²SCAN's split-off energies were typically 5% under the measured ones (in Carrier and Wei, arXiv:cond-mat/0403409), while its gaps are usually too narrow, and its spin splittings have had only one test against measurement (Sakano et al., arXiv:1205.3005)."}, "notes": ["The bands, and so the gap, were made self-consistent with spin–orbit coupling, with no atom moved.", "The crystal has an inversion, which with time reversal keeps every level twofold, so no band's spins are split.", "Coordinates of k are in the reciprocal axes of the conventional cell.", "The remaining notes are on the crystal's structure and ground state.", "In a crystal of molecules, the gap in r²SCAN+rVV10 was typically 35 to 45% narrower than by G₀W₀ in our tests."], "caution": "The crystal's structure or ground state is in some doubt; see the notes after the results.", "structure": {"cell": {"a": 6.977, "b": 8.477, "c": 11.281, "alpha": 99.88, "beta": 104.9, "gamma": 109.41}, "sites": [["C", "2i", -0.0022, 0.2806, 0.1344], ["C", "2i", 0.0147, 0.7539, 0.9937], ["C", "2i", 0.0232, 0.2143, 0.4481], ["C", "2i", 0.0808, 0.9582, 0.5252], ["C", "2i", 0.1345, 0.3714, 0.5638], ["C", "2i", 0.1412, 0.367, 0.9735], ["C", "2i", 0.1583, 0.4314, 0.2224], ["C", "2i", 0.1863, 0.9121, 0.0902], ["C", "2i", 0.2281, 0.9302, 0.2208], ["C", "2i", 0.2607, 0.0871, 0.6455], ["C", "2i", 0.2963, 0.514, 0.068], ["C", "2i", 0.3135, 0.0495, 0.0545], ["C", "2i", 0.3899, 0.081, 0.3081], ["C", "2i", 0.4714, 0.1955, 0.1487], ["H", "2i", 0.1025, 0.7598, 0.6163], ["H", "2i", 0.1148, 0.8085, 0.833], ["H", "2i", 0.1367, 0.2094, 0.3982], ["H", "2i", 0.1533, 0.9363, 0.4522], ["H", "2i", 0.1448, 0.3475, 0.8768], ["H", "2i", 0.1374, 0.8285, 0.2553], ["H", "2i", 0.1724, 0.4636, 0.3223], ["H", "2i", 0.2888, 0.0473, 0.9553], ["H", "2i", 0.3398, 0.6138, 0.6186], ["H", "2i", 0.421, 0.6116, 0.048], ["H", "2i", 0.4271, 0.1004, 0.4104], ["H", "2i", 0.428, 0.6942, 0.8744], ["H", "2i", 0.5263, 0.2988, 0.7035], ["O", "2i", 0.1084, 0.3748, 0.6671], ["O", "2i", 0.2583, 0.5072, 0.5382], ["O", "2i", 0.2619, 0.0841, 0.7536], ["O", "2i", 0.4133, 0.2006, 0.6191], ["N", "2i", 0.3047, 0.5464, 0.1897], ["N", "2i", 0.4907, 0.788, 0.7268]], "relaxed_in": "r²SCAN+rVV10", "starting_structure": "a measured one from the Crystallography Open Database"}, "values": {"r²SCAN_gap_without_the_coupling_eV": 3.07, "r²SCAN_gap_with_the_coupling_eV": 3.07, "valence_top_at": "zone-boundary point k = (0, 0, 0.5)", "conduction_bottom_at": "near k = (−0.29, 0.54, 0.13)", "valence_spin_splitting_meV": 0, "valence_spin_splitting_coefficient_α_eV_Å": 0, "conduction_spin_splitting_meV": 0, "conduction_spin_splitting_coefficient_α_eV_Å": 0}, "ground_state": {"method": "r²SCAN+rVV10", "program": "dft", "energy_above_hull_meV_per_atom": 187, "magnetic_order": "none"}, "notes_on_the_results": {"notes": ["Without the coupling, neither edge is a threefold level that lies clear of the other bands, so no split-off energy is given.", "The remaining notes are on the crystal's structure and ground state.", "Its volume ends 8% smaller and its cell's a ends 6% shorter than in the measured structure from which it began. The calculation leaves out thermal and zero-point expansion."]}, "run_times": {"this_property": ["r²SCAN single point, 2 runs (66 atoms): 7 s (18 k-points) and 21 s (72 k-points) on 16 vCPUs (AMD EPYC).", "r²SCAN single point with band energies, 3 runs (66 atoms, 18 k-points): from 9 s (bands at 15 k-points) to 16 s (bands at 54 k-points) on 16 vCPUs (AMD EPYC), summing to 35 s.", "r²SCAN+SOC single point with band energies (66 atoms, 18 k-points, with a search for the band edges over many further k-points): 29 s on 16 vCPUs (Intel Xeon).", "Together these used 25 vCPU-minutes."]}}